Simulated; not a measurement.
{"formula": "ZrMnP", "space_group": "Pnma", "property": "surface energy and work function", "of": {"face": "(0 0 1)", "termination": "Zr, with P at 0.37 Å beneath it as cut"}, "method": {"name": "r²SCAN on a slab", "program": "dft", "known_error": "In our r²SCAN tests on four faces of Fe and Ni, work functions were 0.25 to 1.0 eV too low, and Fe's mean surface energy matched measurement; other magnets' are untested."}, "notes": ["The slab was started in the crystal's magnetic order, and no other was tried at the face.", "The surface stress is rough: in our test on one face of a metal, it went from 0.8 to 1.9 N/m with the mesh and the thickness.", "The moments are sizes, for each element's outermost atoms, however deep those lie. Each is within a sphere whose radius is about 0.4 of its atom's shortest bond, so a change in that bond at the face changes the value by that alone.", "The cut breaks 25.6 Zr–Mn (2.91 to 2.98 Å), 17.1 Zr–P (2.68 Å), 8.5 Mn–P (2.51 Å) and 8.5 Zr–Zr (3.42 Å) bonds per nm², for the two new faces together.", "The slab is bare and stoichiometric. A learned potential (PET-OMat) chose its cut and starting positions, from which r²SCAN relaxed it. A reconstruction may have been missed, and no other thickness was tried.", "The remaining notes are on the crystal's structure and ground state.", "r²SCAN can give a metal moments that are too large, or that the real one lacks, and can choose the wrong order."], "caution": "The crystal's structure or ground state is in some doubt; see the notes after the results.", "structure": {"cell": {"a": 6.451, "b": 3.631, "c": 7.586}, "sites": [["Zr", "4c", 0.033, 0.25, 0.1761], ["Mn", "4c", 0.1346, 0.25, 0.5598], ["P", "4c", 0.2652, 0.25, 0.8721]], "relaxed_in": "r²SCAN", "starting_structure": "a calculated one from the Materials Project", "slab": {"atoms": 24, "thickness_A": 15.2, "surface_cell": {"a": 3.63, "b": 6.45, "gamma": 90.0}}}, "values": {"surface_energy_J_per_m2": 2.11, "work_function_eV": 3.58, "tensile_surface_stress_averaged_over_directions_N_per_m": 0.9, "outer_atoms_move_out_from_slab_middle_A": {"Zr": -0.01}, "moment_within_spheres_of_topmost_atoms_μB": {"Mn": 3.47}, "their_moment_within_spheres_in_the_crystal_μB": {"Mn": 2.49}}, "ground_state": {"method": "r²SCAN", "program": "dft", "energy_above_hull_meV_per_atom": 0, "magnetic_order": "ferromagnetic", "kind_of_order_is_decided_in_this_method": false}, "notes_on_the_results": {"notes": ["Another cut of this face gives 1.7 J/m².", "The remaining notes are on the crystal's structure and ground state.", "Learned potentials relaxed some other structures of this formula and put them higher, and DFT didn't calculate them, so one may still be lower.", "The magnetic order is undecided, since the lowest states are too close to rank with confidence."]}, "run_times": {"this_property": ["The learned potential PET-OMat, first guess at the structure, which DFT may not use (12 atoms): 10 s on 4 vCPUs (AMD EPYC).", "The learned potential PET-OMat, screening and relaxations of candidate slabs, 3 runs (at most 96 atoms): from 46 s (1 face) to 3.6 min (13 faces) on 16 vCPUs (AMD EPYC), summing to 5.2 min.", "r²SCAN relaxation in a fixed cell, 4 runs (spin-polarised, cell with vacuum, 5 steps): from 51 s (24 atoms, 50 k-points) to 2.9 min (60 atoms, 20 k-points) on 16 vCPUs (AMD EPYC), summing to 6.2 min.", "r²SCAN single point, 6 runs (spin-polarised): from 28 s (12 atoms, 1,215 k-points) to 3.0 min (60 atoms, 48 k-points, cell with vacuum) on 16 vCPUs (AMD EPYC), summing to 7.2 min.", "r²SCAN single point (12 atoms, 1,296 k-points, spin-polarised): 3.8 min on 4 vCPUs (Intel Xeon Platinum 8488C).", "Together these used 5.2 vCPU-hours.", "These runs were for 4 cuts of its faces together."]}}